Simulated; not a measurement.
{"formula": "Li4Pd3PtO8", "space_group": "C2/m", "property": "relaxed structure and formation energy", "method": {"name": "r²SCAN", "program": "dft", "known_error": "On oxides and halides in our tests, it missed measured formation enthalpies by 0.07 eV per atom and volumes by 1% on average. Its competing phases and elements may have used any of our builds. Put on one zero, their energies agreed within 0.13 meV per atom in nine of ten, but about one magnetic run in fifty ended in another state."}, "notes": ["A learned potential took the relaxation's first steps, and DFT finished it. No distortion of lower symmetry was looked for, except any that an order of spins or orbitals brings, so the crystal may be unstable against one.", "The values with spin–orbit coupling rest on a further run, with no atom moved. All the others leave it out.", "The hull is built from a list of measured and predicted phases of these elements, in the same method. Most of those were relaxed by a learned potential and then loosely by DFT, which in a few left the potential's cell as it was.", "In our tests the cohesive energies of 22 transition metals missed by 0.4 eV per atom on average, and a compound carries its elements' errors in proportion.", "A label such as Li1 counts that element's sites, in the structure's order.", "The formation energy is relative to bcc Li, fcc Pd (ferromagnetic in r²SCAN, unlike the real metal; the moments lower that metal by about 10 meV per Pd atom), fcc Pt and O₂ molecules.", "Our list of phases has no other structure of this formula, so none was compared.", "In our tests on compounds of Rh, Ir, Pd, Pt or Au with oxygen or a halogen, the gap in r²SCAN was typically 30 to 50% narrower than HSE06's, which may itself be too wide."], "caution": "Some of these results are doubtful; see the notes after them.", "values": {"formation_energy_eV_per_atom": -1.185, "energy_above_hull_meV_per_atom": 76, "cohesive_energy_eV_per_atom": 4.12, "band_gap_eV": 1.25, "density_g_per_cm3": 6.78, "volume_Å3_per_atom": 10.26, "magnetic_order": "none", "formation_energy_with_spin_orbit_eV_per_atom": -1.191, "band_gap_with_spin_orbit_eV": 1.24, "dimensions_of_bonding": 3, "is_polar": false, "nearest_neighbours_Å": {"Pd–O": 2.02, "Pt–O": 2.02, "Li–O": 2.07}, "neighbours": {"Li1 and Li2": "4 O at 2.12 to 2.13 Å [LiO₄ square]", "Li3": "6 O (2 at 2.07, 2 at 2.16 and 2 at 2.17 Å) [LiO₆ octahedron, angles 81 to 99°]", "Pd1": "6 O (4 at 2.02 and 2 at 2.03 Å) [PdO₆ octahedron, angles 86 to 94°]", "Pd2": "4 O (2 at 2.02 and 2 at 2.03 Å) [PdO₄ square]", "Pt": "6 O (2 at 2.02 and 4 at 2.03 Å) [PtO₆ octahedron, angles 86 to 94°]", "O1": "3 Pd (2 at 2.02 and 1 at 2.03 Å) and 2 Li at 2.17 Å", "O2": "1 Pt at 2.02 Å, 2 Pd at 2.03 Å and 2 Li at 2.16 Å", "O3": "1 Pd at 2.02 Å, 1 Pt at 2.03 Å and 3 Li (1 at 2.07, 1 at 2.12 and 1 at 2.13 Å)"}, "shortest_distances_of_other_pairs_Å": {"Li–Pd": 2.78, "Li–Pt": 2.78, "Li–Li": 2.93, "Pd–Pd": 2.93, "Pd–Pt": 2.93}, "lowest_mixture_of_other_formulas": [{"formula": "LiPd3O4", "space_group": "P-43n", "share_of_atoms": 0.4, "formation_energy_eV_per_atom": -0.94, "structure_is_by_analogy": true}, {"formula": "Li2PtO3", "space_group": "C2", "share_of_atoms": 0.375, "formation_energy_eV_per_atom": -1.495, "structure_is_from": "the Materials Project"}, {"formula": "Li2PdO3", "space_group": "C2/m", "share_of_atoms": 0.225, "formation_energy_eV_per_atom": -1.443, "structure_is_from": "the Materials Project"}], "energy_above_that_mixture_meV_per_atom": 76}, "structure": {"cell": {"a": 10.857, "b": 5.866, "c": 5.551, "beta": 111.83}, "sites": [["Li", "2a", 0, 0, 0], ["Li", "2b", 0, 0.5, 0], ["Li", "4f", 0.25, 0.25, 0.5], ["Pd", "2c", 0, 0, 0.5], ["Pd", "4e", 0.25, 0.25, 0], ["Pt", "2d", 0, 0.5, 0.5], ["O", "4i", 0.1956, 0, 0.7315], ["O", "4i", 0.3053, 0, 0.2723], ["O", "8j", 0.0466, 0.2486, 0.2972]], "relaxed_in": "r²SCAN", "before_relaxation": {"source": "a calculated one from the Alexandria database", "space_group": "C2/m", "cell": {"a": 11.05, "b": 5.96, "c": 5.624, "beta": 111.77}, "sites": [["Li", "2a", 0, 0, 0], ["Li", "2b", 0, 0.5, 0], ["Li", "4f", 0.25, 0.25, 0.5], ["Pd", "2c", 0, 0, 0.5], ["Pd", "4e", 0.25, 0.25, 0], ["Pt", "2d", 0, 0.5, 0.5], ["O", "4i", 0.1958, 0, 0.7335], ["O", "4i", 0.3063, 0, 0.2712], ["O", "8j", 0.0475, 0.2493, 0.2982]]}}, "notes_on_the_results": {"notes": ["Through its 4 O, Li1 shares edges with 2 Li and 2 Pd, and corners with 4 Li (Li–O–Li 109°) and 4 Pt. Through its 4 O, Li2 shares edges with 2 Li and 2 Pt, and corners with 4 Li (Li–O–Li 108°) and 4 Pd. Through its 6 O, Li3 shares edges with 2 Li, 4 Pd and 2 Pt, and corners with 4 Li (Li–O–Li 108 to 109°) and 4 Pd. Through its 6 O, Pd1 shares edges with 6 Li and 2 Pt, and corners with 4 Li and 4 Pd (Pd–O–Pd 115°). Through its 4 O, Pd2 shares edges with 2 Li and 2 Pd, and corners with 4 Li, 2 Pd (Pd–O–Pd 115°) and 2 Pt. Through its 6 O, Pt shares edges with 6 Li and 2 Pd, and corners with 4 Li and 4 Pd.", "No moments survive from a start with parallel spins.", "Whether the band gap is direct is left open, since the calculated cell is nearly 2 copies of a smaller one, whose bands it folds together."]}, "run_times": {"relaxation_and_ground_state": ["The learned potential PET-MAD, first guess at the structure, which DFT may not use (16 atoms): 12 s on 4 vCPUs (AMD EPYC).", "r²SCAN single point, 3 runs (16 atoms): from 10 s (48 k-points) to 25 s (216 k-points) on 4 vCPUs (Intel Xeon), summing to 57 s.", "r²SCAN relaxation (16 atoms, 60 k-points, 6 steps): 11 s on 16 vCPUs (Intel Xeon).", "r²SCAN single point with band energies (16 atoms, 60 k-points, bands at 117 k-points): 6 s on 16 vCPUs (Intel Xeon).", "r²SCAN single point with band energies (16 atoms, 60 k-points, bands at 10 k-points): 13 s on 4 vCPUs (Intel Xeon).", "r²SCAN+SOC single point with band energies (16 atoms, 48 k-points, bands at 9 k-points): 7 s on 16 vCPUs (Intel Xeon).", "Together these used 12 vCPU-minutes."]}}